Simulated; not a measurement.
{"film": "MoSi2", "face": "tetragonal MoSi₂(112)", "precursor": "MoOCl4", "co_reactants": ["SiH3Cl"], "about": "A calculated cycle of thermal atomic layer deposition (ALD), in growth on one face of the film itself, so it says nothing of nucleation on another material. Its values are calculated, and use a measurement only where they say so. The precursor and the process may never have been tried, and volatility wasn't calculated. * marks an adsorbed species, (g) a gas and (s) a solid. Formulas show which atoms are joined, and no multiple bonds.", "caveat": "In rev-vdW-DF2's tests of this slab with Cl, CO and an adatom, a finer k-mesh than the energies' moved an energy of adsorption by up to 0.02 eV (1.8%), a wider cell (where the site was the same) by 0.03 eV (2.3%), and more held layers by 0.09 eV (7.4%), where the percentages are of those energies' mean size. Its outer atoms shift off their symmetric places, in patterns that lie within 0.02 eV a cell of one another. The film is taken to be this form of the crystal, though it may grow in another, or be amorphous.", "series": ["Thermal ALD on tetragonal MoSi₂(112) with SiH3Cl, in which the metal's precursor changes", "Thermal ALD on tetragonal MoSi₂(112) from MoOCl4, in which the co-reactant changes", "Thermal ALD from MoOCl4 and SiH3Cl, in which the film or its face changes"], "conditions": "MoOCl4 at 10 Pa for 2 s, then SiH3Cl at 100 Pa for 10 s, each followed by 5 s in vacuum.", "method": {"slab": "The slab was cut from the crystal at rev-vdW-DF2's lattice (a = 3.215, c = 7.867 Å), and is 8.3 Å thick, with its lowest 57% of atoms held and Si outermost. In rev-vdW-DF2 it had the lowest surface energy of 19 endings of 9 low-index faces that aren't polar, each in its smallest cell, at chemical potentials midway between those of the film's equilibria with its two neighbouring solids.", "dft": "Plane-wave PAW DFT in our DFT code. Each adsorbed fragment and each step was calculated alone on a slab about 11 to 14 Å wide. Learned potentials proposed poses and paths, and rev-vdW-DF2 gave the structures and the adsorbates' harmonic vibrations. r²SCAN+rVV10, optB88-vdW and RPBE are single points on those. optB88-vdW is close kin to rev-vdW-DF2, so their agreement shows little. RPBE has no dispersion, and can leave a molecule unbound on those structures, which acts as a false barrier to its landing, so its kinetics means little for bulky precursors.", "network": "The steps were listed by rule: the loss of each ligand, the scissions of small fragments, chosen transfers of H and of ligands, and the ways to volatile products. A step outside that list may be faster. A metal complex or silane that any of our cycles doses is taken only in the pose in which it lands, even where a step makes it on the face. Some have a form that is lower by 0.2 to about 2 eV, so such a step can be far too slow.", "rates": "Harmonic transition-state theory, on the adsorbates' own modes less a saddle's lowest, with those under 50 cm⁻¹ raised to that, and ideal gases with their full entropy. There's no tunnelling, and equivalent paths count once. Diffusion and a molecule's landing in its adsorbed state are assumed to have no barrier. An atom joins or leaves a solid, with no barrier, as a bare adatom. On a flat face a lone one usually lies well above the solid, so the last ligand may leave more easily at a real step or island. A metal atom can also do so with one of the face's O, as at a kink, and in a further run with one halogen. Either can give etching, which may or may not be real. Where DFT's layers of a compound film's own elements, or of Al or Zn, gather into islands, atoms also pass straight between those and the solids, which can speed etching as well as growth, though a step's values are a lone adatom's. Other atoms first have to leave theirs.", "simulation": "Our own mean-field rate equations, with 15 sites a nm² and nothing fitted to measurements, ran from the clean face for up to 100 cycles. Residues can go on building up for thousands, so even a growth that isn't marked as still changing may later fall, or stop. By-products never return, one with a metal, Si or B but no C or H leaves no faster than its vapour pressure in that functional allows (where it isn't also a reactant, and the calculated solids and 100 Pa of O2 can make it up; RPBE's is often many powers of ten above the others', and can give false etching), and the face keeps its structure. In a cycle, residues stay on top and block the face, and a solid that their chemical potentials favour is only noted. The precursor was also run by itself, on the steps that all its cycles on this face share, and once more with its metal's carbides, nitrides, oxides and phosphides free to grow and one atomic layer of the film within reach. Any carbon of its own can also become graphite, with no barrier, in a third such run, and in no other. In those three its own O, and its N except on a nitride, are crowded as its other fragments are. No other solid has a surface of its own, so the model can miss the growth of an oxide that ends a real window. The cycles ended sooner only where they repeated exactly, or were very slow to integrate. Any others are marked as still changing if their deposit varied by over 5% plus 0.005 atoms a nm² in the last 30, unless they swing. A swing's mean can depend on the time steps. The metal and each calculated compound of the film's two elements can grow, with no barrier to nucleation or to mixing, though a bare metal atom reaches a compound only through its pure solid, and one atomic layer of the earlier film can react in each cycle, or in the whole of a reactant's run by itself. Many windows rest on that depth. Si or B that nothing takes up stays adsorbed, so its dose limits itself by assumption. Bare foreign adatoms that are under 1e-20 a site name no solid, unless the face also holds islands of them, or bare carbon chains.", "crowding": "A fragment's binding weakens as in DFT's layers of it, or of one with the same two or more atoms other than H, and steeply beyond the densest, which a small cell can make too sharp for a large ligand. Any other, and NH3, is raised by the layer's spreading pressure times its van der Waals footprint, and if it's volatile by at most its binding. Any attraction in DFT's layers is left out, unless single atoms gather into islands. A gas with a calculated vapour pressure counts as volatile above 1e-4 Pa, a sharp switch that can itself start or stop the growth. Only this cycle's own layers lend their curves, so another cycle on this face may crowd the same fragment differently. A molecule that may lie on top of the layer takes almost no room, so one that evaporates slowly can pile up past a layer. A metal complex's saddle is raised as its reactants are, and any other by the mean of its two sides. There are no hydrogen bonds between unlike species, so NH3 and H2O are hindered too much. In 5678 of our rev-vdW-DF2 calculations of a fragment or a saddle in a layer of another, made after this rule was chosen, the mean rise was 0.52 eV, and 0.80 eV by this rule, whose mean error was 0.50 eV (77% of the rises' mean size). 40% of those layers were of O, CO, Cl or F, and 75% on pure metals. A full layer can jam, since a step's products need their whole size in it, which can give a false lack of growth. Growth can be very sensitive to those sizes: making one residue 7% smaller cut one cycle's a hundredfold, and giving fragments that differ only in H their own sizes, in place of one, moved some onsets by over 200 K, in several functionals alike. The model also assumes that H crowds only H, that bare metal atoms crowd only each other, that a co-reactant's own O, N, halogen, Si, B, Al or Zn species crowd only each other (but for O beside a halide or oxide precursor), and that all the rest crowd each other. In DFT's layers those groups do crowd each other. The assumption stands in for a real layer's defects and for reactions on top of it, so the groups' amounts can add up to more than a real face holds. One further run has a single group."}, "checks_against_measurements": ["This model missed our pass mark against published processes (70% of each outcome right, and temperatures within 50 K, better than guessing their median and 75% in order). So did an earlier version, whose cases guided its changes. It ran at its own doses, on flat faces, and is fitted to no case, but wasn't built blind to any. Growth counted, self-limited or not, at any temperature that the paper tried, unless one foreign solid stayed favoured. The figures are rev-vdW-DF2's. Its new cases are too few for a pass. Of 6 processes that grew the metal, it grew it in 3, but all of those are just old cases with one more dose. In 6 that grew an oxide or a nitride, it grew no metal, but nothing else either. For 7 precursors, its temperatures of decomposition were a mean 219 K from the published ones (42% of the absolute temperature; +162 K with its sign), or 120 K (23%; +40 K) if their carbon can become graphite, against 85 K for guessing their median. Many of the published ones are only upper bounds, and one is disputed. On the old cases, which are no test of the changes, it grew the metal in 19 of the 24 that did (RPBE in 4, and rev-vdW-DF2 in 2 if every adsorbate crowds every other), and wrongly in 3 of the 11 that didn't. It was off by 78 K (16%; +58 K) in 18 lowest reported temperatures of growth, against 47 K for guessing, and by 267 K (50%; +255 K) in 8 of decomposition, or 126 K (24%; +37 K) with graphite, against 86 K. Temperatures outside 50 to 650 °C count as those ends, and without graphite 9 of the 15 precursors didn't decompose below 650 °C. Most of the processes that grew the metal burn the ligands of Ru, Rh or Ir, and none confirms the model's growth from a chloride, or of a silicide or an aluminide.", "Against the tabulated enthalpies of 26 whole reactions of 12 precursors (halides, carbonyls and RuO₄), for each molecule of precursor, the mean absolute error was 1.57 eV (47% of the mean size) in rev-vdW-DF2, 1.59 (47%) in r²SCAN+rVV10, 1.94 (57%) in optB88-vdW and 1.76 (52%) in RPBE. Every one was too far uphill in every method, so the methods' spread doesn't show this error. VASP repeated three of them in all but RPBE, and was a further 0.05 to 0.36 eV uphill (2% to 13% of the error). In rev-vdW-DF2, 93 differences between them of over 0.3 eV (5.1 on average) were 15% off, and 95% had the right sign. So rev-vdW-DF2 missed our pass mark (0.5 eV and 15%). For 3 that burn two precursors' ligands, the mean absolute error was 5.53 eV (8.9% of the mean size) in rev-vdW-DF2, 4.46 (7.1%) in r²SCAN+rVV10, 5.67 (9.1%) in optB88-vdW and 4.88 (7.8%) in RPBE. So rev-vdW-DF2 missed our pass mark (the same).", "Against 15 barriers of small molecules on Ru, Rh, Ir and NiAl, derived from measurements (three are those of functionals that match molecular beams, one of them RPBE), the mean absolute error was 0.41 eV (46% of the mean size) in rev-vdW-DF2, 0.50 (55%) in r²SCAN+rVV10, 0.35 (39%) in optB88-vdW and 0.16 (18%) in RPBE. On average rev-vdW-DF2 put the 7 from the gas 0.56 eV (77%) too low, the 5 splittings on the surface 0.29 eV (31%) too low and the 3 recombinations 0.28 eV (22%) too high. In rev-vdW-DF2, 29 differences between them of over 0.2 eV (0.87 on average) were 58% off, and 86% had the right sign. So rev-vdW-DF2 missed our pass mark (0.2 eV and 25%, with differences under 50% off and 85% right in sign). RPBE met it. Trends between faces are barely tested. No measured case had a halogen, a precursor or a large ligand, or was on Mo or a silicide.", "Against 9 binding energies of H, O and small molecules on Ru, Rh and Ir, derived from measurements, the mean absolute error was 0.33 eV (29% of the mean size) in rev-vdW-DF2, 0.49 (43%) in r²SCAN+rVV10, 0.33 (29%) in optB88-vdW and 0.29 (25%) in RPBE. In rev-vdW-DF2, all of them were too strong. RPBE's error is mostly that of NH₃ and two alkanes, which it binds too weakly or not at all. In rev-vdW-DF2, 7 differences between them of over 0.2 eV (0.61 on average) were 25% off, and 100% had the right sign. So rev-vdW-DF2 missed our pass mark (0.2 eV and 25%, with differences under 50% off and 85% right in sign). Trends between faces are barely tested. No measured case had a halogen, a precursor or a large ligand, or was on Mo or a compound."], "this_network": {"fragments": 47, "steps": {"with a saddle": 65, "with no saddle on their lowest proposed path": 5, "with an estimated top": 2, "dropped, since a fragment of theirs falls apart by itself": 1}, "layers": 9}, "how_steps_are_given": "Each functional's list is the reaction energy and the barrier (electronic, in eV), and log10 of the rate constant per second at 200, 300 and 400 °C. All are for the bare face, and count from reactants that lie apart, so crowding changes them. A rate is the constant times each reactant's coverage, and a landing's is for one site at its dose's pressure. The bonds and the prefactor are rev-vdW-DF2's, and the prefactor goes with the electronic barrier at 300 °C. The lists of fastest steps rank only scissions, chosen transfers and desorption, and not additions or most other reverse steps, which may be faster.", "cycle": {"simulation": "rev-vdW-DF2's at 575 °C", "outcome": "self-limited growth, with solid SiO2 favoured", "its mean cycle's balance for each Mo atom, to two figures, without traces but with side reactions, which an endless supply of gas can make huge": "7.9 MoOCl4(g) + 15 SiH3Cl(g) → MoSi2(s) + 0.55 MoCl4(g) + 6.4 MoOCl3(g) + 12 SiCl2(g) + 1.5 SiO(g) + 22 H2(g) + 2.2 HCl(g)", "route": "One closed route along that cycle's net flows, for one unit of MoSi2. Others run beside it, so its net reaction needn't be the balance.", "net": {"reaction": "MoOCl4(g) + 5 SiH3Cl(g) → MoSi2(s) + 2 SiCl2(g) + SiO(g) + 5 H2(g) + 5 HCl(g)", "electronic energy, and free energy at 200, 300 and 400 °C with each gas at 1 bar, in eV": {"rev-vdW-DF2": [3.67, -0.78, -1.63, -2.48], "r²SCAN+rVV10": [4.72, 0.27, -0.58, -1.44], "optB88-vdW": [4.43, -0.02, -0.87, -1.72], "RPBE": [3.89, -0.57, -1.42, -2.27]}, "agreement": "The functionals agree on the sign at 300 °C, where they differ by up to 1.05 eV, or 93% of its mean size.", "by_other_methods": {"about": "Enthalpy at 298 K, partly from measurement. The gases and the solid's free atoms are in each method, in Gaussians, with rev-vdW-DF2's vibrations. The atoms condense by their elements' measured enthalpies of sublimation (CRC Handbook, 2000), and a compound forms from its elements in rev-vdW-DF2. It has no spin–orbit coupling, whose lowering of a heavy atom would put deposition further downhill. No rate or simulation uses it. Against the tabulated enthalpies of 12 reductions of gaseous halides and oxides by H₂, the mean absolute error was 0.46 eV (20% of the mean size) in ωB97M-V, 0.55 (23%) in ωB97M(2) and 0.35 (15%) in CCSD(T). So ωB97M-V missed our pass mark (0.5 eV and 15%). On the 26 reactions by which the slabs' methods were checked, the mean absolute error was 0.72 eV (21% of the mean size) in ωB97M-V, 0.85 (25%) in ωB97M(2) and 0.32 (9.4%) in CCSD(T). On the 3 that burn ligands, the mean absolute error was 1.68 eV (2.7% of the mean size) in ωB97M-V, 1.68 (2.7%) in ωB97M(2) and 0.32 (2.1%) in CCSD(T) (on the 1 that gave a value). No scored case had Rh or Ir.", "enthalpy_at_25_°C_eV": {"CCSD(T)": 2.06, "ωB97M-V": 1.8, "ωB97M(2)": 2.68}}}, "doses": [{"dose": "MoOCl4", "sum": "MoOCl4(g) + 13/5 Si* → 1/5 Mo5Si3(s) + 2 SiCl2(g) + O*", "steps": [{"step": "MoOCl4(g) → MoOCl4*", "rev-vdW-DF2": [-2.91, 0.0, 3.7, 3.7, 3.6], "r²SCAN+rVV10": [-3.27, 0.0, 3.7, 3.7, 3.6], "optB88-vdW": [-2.97, 0.0, 3.7, 3.7, 3.6], "RPBE": [-1.55, 0.0, 3.7, 3.7, 3.6]}, {"step": "MoOCl4* → MoOCl3* + Cl*, with no saddle by assumption", "note": "Many starts of MoOCl4* fell apart as they relaxed on the learned potential PET-MAD, so the simulation lets it split and rejoin with no saddle, beside any path that has one. DFT didn't test that.", "reaction_energy_eV": {"rev-vdW-DF2": -1.36, "r²SCAN+rVV10": -1.49, "optB88-vdW": -1.27, "RPBE": -1.09}}, {"step": "MoOCl3* → MoOCl2* + Cl*", "rev-vdW-DF2": [-0.94, 0.04, 12.1, 12.2, 12.2], "r²SCAN+rVV10": [-1.12, 0.03, 12.3, 12.3, 12.3], "optB88-vdW": [-0.94, 0.01, 12.4, 12.4, 12.4], "RPBE": [-1.19, 0.0, 12.7, 12.7, 12.6], "bonds_at_the_saddle": "Mo–Cl 3.07 Å", "log10_prefactor": 12.5}, {"step": "MoOCl2* → MoOCl* + Cl*", "rev-vdW-DF2": [-0.75, 0.14, 11.3, 11.5, 11.7], "r²SCAN+rVV10": [-0.74, 0.14, 11.3, 11.5, 11.7], "optB88-vdW": [-0.78, 0.1, 11.6, 11.8, 12.0], "RPBE": [-1.07, 0.04, 12.3, 12.4, 12.5], "bonds_at_the_saddle": "Mo–Cl 3.20 Å", "log10_prefactor": 12.7}, {"step": "MoOCl* → MoCl* + O*", "rev-vdW-DF2": [-0.06, 1.03, 2.2, 4.1, 5.4], "r²SCAN+rVV10": [0.0, 1.19, 0.4, 2.6, 4.2], "optB88-vdW": [-0.08, 1.0, 2.5, 4.3, 5.6], "RPBE": [-0.03, 1.14, 0.9, 3.1, 4.5], "bonds_at_the_saddle": "Mo–O 2.26 Å", "log10_prefactor": 13.1}, {"step": "MoCl* → Mo* + Cl*", "rev-vdW-DF2": [0.62, 1.07, 1.0, 2.9, 4.3], "r²SCAN+rVV10": [0.63, 1.17, -0.2, 2.0, 3.5], "optB88-vdW": [0.62, 1.07, 1.0, 2.9, 4.3], "RPBE": [0.61, 1.15, 0.1, 2.2, 3.7], "bonds_at_the_saddle": "Mo–Cl 2.97 Å", "log10_prefactor": 12.3}, {"step": "Cl* + Si* → SiCl*", "times": "2", "rev-vdW-DF2": [0.59, 0.89, 3.0, 4.7, 5.8], "r²SCAN+rVV10": [0.56, 1.07, 1.0, 3.0, 4.4], "optB88-vdW": [0.61, 0.84, 3.6, 5.1, 6.2], "RPBE": [0.62, 0.97, 2.2, 4.0, 5.2], "bonds_at_the_saddle": "Si–Cl 2.22 Å", "log10_prefactor": 12.5}, {"step": "SiCl* + Cl* → SiCl2*", "times": "2", "rev-vdW-DF2": [0.26, 0.56, 6.3, 7.3, 8.1], "r²SCAN+rVV10": [0.31, 0.68, 5.0, 6.3, 7.1], "optB88-vdW": [0.18, 0.5, 6.9, 7.8, 8.5], "RPBE": [0.37, 0.69, 4.9, 6.2, 7.1], "bonds_at_the_saddle": "Cl–Si 2.32 Å", "log10_prefactor": 12.2}, {"step": "SiCl2* → SiCl2(g)", "times": "2", "rev-vdW-DF2": [2.14, 2.14, -4.7, -1.0, 1.7], "r²SCAN+rVV10": [2.51, 2.51, -8.7, -4.2, -1.1], "optB88-vdW": [2.11, 2.11, -4.4, -0.7, 1.8], "RPBE": [1.42, 1.42, 3.0, 5.4, 7.0], "log10_prefactor": 17.9}, {"step": "Mo* → Mo(s)", "reaction_energy_eV": {"rev-vdW-DF2": -0.7, "r²SCAN+rVV10": -0.64, "optB88-vdW": -0.71, "RPBE": -0.48}}, {"step": "5/3 Mo(s) + Si* → 1/3 Mo5Si3(s)", "times": "3/5", "reaction_energy_eV": {"rev-vdW-DF2": -1.03, "r²SCAN+rVV10": -1.2, "optB88-vdW": -0.97, "RPBE": -1.04}}]}, {"dose": "SiH3Cl", "sum": "1/5 Mo5Si3(s) + 5 SiH3Cl(g) + O* → MoSi2(s) + SiO(g) + 5 H2(g) + 5 HCl(g) + 13/5 Si*", "steps": [{"step": "SiH3Cl(g) → SiH3Cl*", "times": "5", "rev-vdW-DF2": [-0.34, 0.0, 5.0, 5.0, 4.9], "r²SCAN+rVV10": [-0.35, 0.0, 5.0, 5.0, 4.9], "optB88-vdW": [-0.4, 0.0, 5.0, 5.0, 4.9], "RPBE": [0.14, 0.14, 1.0, 1.5, 1.9]}, {"step": "SiH3Cl* → SiH2Cl* + H*", "times": "5", "rev-vdW-DF2": [-1.08, 0.33, 8.6, 9.1, 9.4], "r²SCAN+rVV10": [-1.24, 0.36, 8.3, 8.8, 9.2], "optB88-vdW": [-1.08, 0.41, 7.7, 8.3, 8.8], "RPBE": [-1.09, 0.34, 8.5, 8.9, 9.3], "bonds_at_the_saddle": "Si–H 1.61 Å", "log10_prefactor": 12.0}, {"step": "SiH2Cl* → SiHCl* + H*", "times": "5", "note": "Its lowest proposed path had no saddle. Any further barrier is the height of a pose on that path over the lowest one.", "rev-vdW-DF2": [-0.34, 0.4, 7.8, 8.5, 9.0], "r²SCAN+rVV10": [-0.44, 0.35, 8.2, 8.9, 9.3], "optB88-vdW": [-0.26, 0.5, 6.6, 7.5, 8.2], "RPBE": [-0.21, 0.6, 5.6, 6.7, 7.5], "log10_prefactor": 12.0}, {"step": "SiHCl* → SiCl* + H*", "times": "5", "rev-vdW-DF2": [-0.14, 0.6, 6.9, 7.9, 8.7], "r²SCAN+rVV10": [-0.18, 0.69, 5.9, 7.1, 8.0], "optB88-vdW": [-0.06, 0.65, 6.3, 7.5, 8.3], "RPBE": [-0.19, 0.63, 6.5, 7.6, 8.4], "bonds_at_the_saddle": "Si–H 1.98 Å", "log10_prefactor": 13.2}, {"step": "SiCl* + H* → HCl* + Si*", "times": "5", "rev-vdW-DF2": [1.16, 1.51, -1.8, 0.8, 2.7], "r²SCAN+rVV10": [1.39, 1.8, -4.9, -1.7, 0.6], "optB88-vdW": [1.19, 1.54, -2.1, 0.6, 2.6], "RPBE": [1.12, 1.46, -1.3, 1.3, 3.1], "bonds_at_the_saddle": "Si–Cl 2.88 Å, Cl–H 1.61 Å", "log10_prefactor": 14.1}, {"step": "1/7 Mo5Si3(s) + Si* → 5/7 MoSi2(s)", "times": "7/5", "reaction_energy_eV": {"rev-vdW-DF2": -0.59, "r²SCAN+rVV10": -0.69, "optB88-vdW": -0.53, "RPBE": -0.58}}, {"step": "HCl* → HCl(g)", "times": "5", "rev-vdW-DF2": [0.27, 0.27, 11.5, 11.9, 12.1], "r²SCAN+rVV10": [0.29, 0.29, 11.3, 11.7, 12.0], "optB88-vdW": [0.3, 0.3, 11.2, 11.6, 11.9], "RPBE": [-0.01, 0.0, 13.0, 13.1, 13.1], "log10_prefactor": 14.2}, {"step": "Si* + O* → SiO*", "rev-vdW-DF2": [-0.06, 0.78, 4.6, 6.1, 7.1], "r²SCAN+rVV10": [-0.08, 0.9, 3.3, 4.9, 6.1], "optB88-vdW": [-0.05, 0.71, 5.3, 6.6, 7.6], "RPBE": [-0.17, 0.78, 4.5, 6.0, 7.0], "bonds_at_the_saddle": "O–Si 2.95 Å", "log10_prefactor": 12.9}, {"step": "SiO* → SiO(g)", "rev-vdW-DF2": [2.44, 2.44, -9.0, -4.6, -1.5], "r²SCAN+rVV10": [2.8, 2.8, -12.8, -7.7, -4.2], "optB88-vdW": [2.32, 2.32, -7.7, -3.5, -0.6], "RPBE": [1.97, 1.97, -4.0, -0.4, 2.0], "log10_prefactor": 16.9}, {"step": "2 H* → H2*", "times": "5", "rev-vdW-DF2": [0.98, 1.68, -3.9, -0.9, 1.2], "r²SCAN+rVV10": [1.19, 1.86, -5.8, -2.5, -0.1], "optB88-vdW": [1.0, 1.76, -4.7, -1.6, 0.6], "RPBE": [0.97, 1.75, -4.6, -1.5, 0.7], "bonds_at_the_saddle": "H–H 0.95 Å", "log10_prefactor": 13.8}, {"step": "H2* → H2(g)", "times": "5", "rev-vdW-DF2": [0.06, 0.06, 11.5, 11.4, 11.4], "r²SCAN+rVV10": [0.06, 0.06, 11.5, 11.5, 11.4], "optB88-vdW": [0.08, 0.08, 11.3, 11.3, 11.2], "RPBE": [-0.02, 0.0, 12.3, 12.1, 12.0], "log10_prefactor": 12.0}]}]}, "competing_reactions": {"fastest_steps_of_each_reactant_and_ligand": {"MoOCl4*": [{"step": "MoOCl4* → MoOCl3* + Cl*, with no saddle by assumption", "values": "as above"}, {"step": "MoOCl4* → MoOCl3* + Cl*", "rev-vdW-DF2": [-1.36, 0.19, 10.8, 11.2, 11.4], "r²SCAN+rVV10": [-1.49, 0.17, 11.0, 11.3, 11.5], "optB88-vdW": [-1.27, 0.18, 10.9, 11.2, 11.4], "RPBE": [-1.09, 0.07, 12.1, 12.2, 12.3], "bonds_at_the_saddle": "Mo–Cl 3.25 Å", "log10_prefactor": 12.8}, {"step": "MoOCl4* → MoCl4* + O*", "note": "Its top isn't a converged saddle, but is held where a learned potential's was. In DFT further bonds parted beyond its top.", "rev-vdW-DF2": [-0.35, 0.25, 9.7, 10.2, 10.5], "r²SCAN+rVV10": [-0.48, 0.14, 10.9, 11.1, 11.3], "optB88-vdW": [-0.38, 0.18, 10.5, 10.8, 11.0], "RPBE": [-0.08, 0.64, 5.6, 6.7, 7.6], "log10_prefactor": 12.3}, {"step": "MoOCl4* → MoOCl4(g)", "rev-vdW-DF2": [2.91, 2.91, -13.0, -7.8, -4.2], "r²SCAN+rVV10": [3.27, 3.27, -16.9, -11.0, -6.9], "optB88-vdW": [2.97, 2.97, -13.7, -8.3, -4.6], "RPBE": [1.55, 1.55, 1.5, 4.1, 6.0], "log10_prefactor": 17.8}], "SiH3Cl*": [{"step": "SiH3Cl* → SiH3Cl(g)", "rev-vdW-DF2": [0.34, 0.34, 11.9, 12.3, 12.6], "r²SCAN+rVV10": [0.35, 0.35, 11.8, 12.2, 12.5], "optB88-vdW": [0.4, 0.4, 11.3, 11.8, 12.1], "RPBE": [-0.14, 0.0, 13.0, 13.1, 13.1], "log10_prefactor": 15.3}, {"step": "SiH3Cl* → SiH2Cl* + H*", "values": "as above"}, {"step": "SiH3Cl* → SiH3* + Cl*", "rev-vdW-DF2": [-1.19, 0.34, 7.9, 8.5, 8.9], "r²SCAN+rVV10": [-1.32, 0.41, 7.2, 7.9, 8.4], "optB88-vdW": [-1.19, 0.41, 7.2, 7.9, 8.4], "RPBE": [-1.22, 0.52, 6.0, 6.9, 7.6], "bonds_at_the_saddle": "Si–Cl 2.28 Å", "log10_prefactor": 11.5}]}, "the_precursor_alone": {"about": "One dose and purge of the precursor on the clean face at 400 °C, in rev-vdW-DF2's simulation.", "gases_given_off_less_taken_up_per_nm2": {"MoOCl4(g)": -190, "MoOCl3(g)": 180, "Cl2(g)": 65, "MoCl4(g)": 13, "SiCl2(g)": 5.6, "SiCl4(g)": 4.4}, "left_on_each_nm2": {"O*": 8.1, "Cl*": 3.4}, "doubt": "For its gases to leave at 400 °C, the model's crowding has to weaken their binding: Cl2's by at least 2.5 eV. On a real face they may stay, or react in another way.", "one_of_its_routes": "MoOCl4(g) → MoOCl3(g) + 1/2 Cl2(g)", "steps": [{"step": "MoOCl4(g) → MoOCl4*", "values": "as above"}, {"step": "MoOCl4* → MoOCl3* + Cl*, with no saddle by assumption", "values": "as above"}, {"step": "MoOCl3* → MoOCl3(g)", "rev-vdW-DF2": [3.14, 3.14, -13.4, -7.7, -3.8], "r²SCAN+rVV10": [3.37, 3.37, -15.8, -9.7, -5.5], "optB88-vdW": [3.08, 3.08, -12.7, -7.2, -3.3], "RPBE": [1.42, 1.42, 4.9, 7.4, 9.1], "log10_prefactor": 19.9}, {"step": "2 Cl* → Cl2(g)", "times": "1/2", "note": "No minimum was found for Cl2*, whose pieces stand for it.", "rev-vdW-DF2": [4.72, 4.72, -34.5, -25.9, -19.8], "r²SCAN+rVV10": [5.14, 5.14, -38.9, -29.5, -22.9], "optB88-vdW": [4.8, 4.8, -35.3, -26.5, -20.4], "RPBE": [4.32, 4.32, -30.2, -22.3, -16.8], "log10_prefactor": 15.7}]}, "by_thermodynamics": {"about": "Each reactant's most favourable overall reaction by itself or with the film, whatever its rate, among the calculated solids and this network's gases, by rev-vdW-DF2's free energy at 300 °C.", "MoOCl4": {"reaction": "3/2 MoSi2(s) + MoOCl4(g) → 1/2 Mo5Si3(s) + 1/2 SiO2(s) + SiCl4(g)", "electronic energy, and free energy at 200, 300 and 400 °C with each gas at 1 bar, in eV": {"rev-vdW-DF2": [-3.5, -3.35, -3.32, -3.3], "r²SCAN+rVV10": [-3.98, -3.83, -3.8, -3.78], "optB88-vdW": [-3.7, -3.55, -3.52, -3.5], "RPBE": [-3.07, -2.92, -2.89, -2.87]}, "agreement": "The functionals agree on the sign at 300 °C, where they differ by up to 0.91 eV, or 27% of its mean size."}, "SiH3Cl": {"reaction": "SiH3Cl(g) → 3/4 Si(s) + 1/4 SiCl4(g) + 3/2 H2(g)", "electronic energy, and free energy at 200, 300 and 400 °C with each gas at 1 bar, in eV": {"rev-vdW-DF2": [-0.21, -0.53, -0.59, -0.65], "r²SCAN+rVV10": [-0.18, -0.5, -0.56, -0.62], "optB88-vdW": [-0.17, -0.5, -0.56, -0.62], "RPBE": [-0.01, -0.33, -0.39, -0.45]}, "agreement": "The functionals agree on the sign at 300 °C, where they differ by up to 0.20 eV, or 38% of its mean size."}}, "decomposition_in_the_gas": {"method": "Single points in Gaussian bases in our DFT code, on PBE0-D3(BJ) structures, for the single steps that a search with the learned potential OrbMol-v2 found likeliest. Saddles have transition-state theory's rates, and bonds that break without one a ceiling, from rejoining at every collision. The rates are for 10 Pa of the vapour in 100 Pa of N2, and are forward ones alone, so less is lost where the products rejoin. Surfaces, chains and routes of several steps aren't counted, and can be far faster. Against 5 measured rates of silanes' and aluminium alkyls' eliminations at high pressure, the rates were off by a mean factor of 18.1 in ωB97M-V, 19.8 in PBE0-D3(BJ) and 86.0 in r²SCAN-D4. As free-energy barriers, in ωB97M-V, 8 differences between them of over 0.2 eV (0.68 on average) were 29% off, and 100% had the right sign. So ωB97M-V missed our pass mark (tenfold, with differences under 50% off and 85% right in sign). No transition metal's rate was checked, nor the slowing at low pressure. These rates aren't in the simulation.", "MoOCl4": {"fastest_at_400_°C": "MoOCl4 → MoOCl3 + Cl", "log10 of a ceiling on the calculated channels' forward rate per second at 200, 300 and 400 °C": {"ωB97M-V": [-3.8, -0.9, 1.0], "PBE0-D3(BJ)": [-5.6, -2.3, -0.1], "r²SCAN-D4": [-8.2, -4.3, -1.8], "ωB97M(2)": [-5.7, -2.4, -0.2], "CCSD(T)": [-4.7, -1.6, 0.4]}}, "SiH3Cl": {"fastest_at_400_°C": "SiH3Cl → SiHCl + H2", "log10 of the calculated channels' forward rate per second at 200, 300 and 400 °C": {"ωB97M-V": [-16.1, -11.2, -7.7], "PBE0-D3(BJ)": [-14.9, -10.2, -6.9], "r²SCAN-D4": [-14.4, -9.8, -6.6], "ωB97M(2)": [-17.2, -12.1, -8.5], "CCSD(T)": [-16.5, -11.5, -8.0]}}}}, "simulated_growth": {"about": "Simulated every 25 °C. Growth is the metal's atoms a nm² in the last cycle, and counts from 0.15. It's unlimited, as in chemical vapour deposition, if it's over 30 or if a dose of the precursor by itself still deposits over a quarter as much after 200 to 1,900 s of it, on the shared steps, which lack any traps or routes that this cycle's add. That deposit may then still be changing, by tenfold or more. What one reactant deposits otherwise is named at about that share, and etching is a net loss of the metal. Such rates assume an endless supply of gas. Self-limited growth needn't be saturated, since the cycle may clear the residues that stop a reactant by itself. A window is where growth is self-limited, the metal's share of the deposit is within 9 at.% of the film's, the precursor doesn't go on depositing with its residues, and no foreign solid is named. One is named only if it's favoured at the end of every dose (in unlimited growth, of the precursor's), among the elements and the incomplete set of compounds, nearly all binary, that were calculated. The face also has to hold over one atom a nm² of each of its foreign elements, even if only in whole ligands, so a solid may be favoured within a window too. Of several, the one that gains most for each of its atoms is named, though another may be more stable. Where the cycles swing, and no solid passes that test in all of them, one that passes it in over half of them is named. All four functionals put every checked deposition from a halide, a carbonyl or RuO4 too far uphill, by about half of its enthalpy's mean size, so a lack of growth, or etching, may be false even where they agree.", "doubt": "SiO leaves as fast as its vapour pressure in the model allows at 550 to 650 °C in rev-vdW-DF2; 550 to 650 °C in optB88-vdW; 425 to 475 °C in RPBE. That rate is an upper bound, and the pressure can be several powers of ten off, so any etching, onset or end of growth there is unsure. Up to 400 °C the film is etched as MoOCl3 in only some functionals (175 to 400 °C in RPBE), so that may be their error. Near or below the simulated amounts of Cl*, O* and Si*, DFT's layers rebuild the face or react, so their saturation is unsure, and a real face may go on reacting.", "rev-vdW-DF2": {"outcomes": {"50 to 550 °C": "no growth of MoSi2, with solid SiO2 favoured", "575 to 600 °C": "self-limited growth, with solid SiO2 favoured", "625 °C": "self-limited growth, with solid SiO2 favoured; a dose converts or removes nearly all of the main solid within reach, so the amounts may depend on that assumed depth", "650 °C": "etching; a dose converts or removes nearly all of the main solid within reach, so the amounts may depend on that assumed depth"}, "°C": [100, 150, 200, 250, 300, 350, 400], "Mo in a cycle": [0, 0, 0, 0, 0, 0, 0], "Si in a cycle": [-0.013, -0.0058, 0.0083, 0, 0, 0, 0], "Mo from the precursor alone": [0, 0, -0.024, "etches all within reach", "etches all within reach", "etches all within reach", "etches all within reach"], "still_changing_in_the_last_cycle": "100 to 200 °C", "where_the_film_loses_almost_only_Si,_which_can't_last": "75 °C", "earlier_cycles_that_did_grow_where_the_last_doesn't,_if_ten_or_more": {"225 °C": 15, "250 °C": 11}, "where_the_layer_swings_from_cycle_to_cycle_so_that_the_last_ones'_mean_is_given": "575 °C", "at_400_°C_where_the_cycles_give_no_growth": {"left_on_each_nm2": {"O*": 15, "Si*": 7.9, "SiO*": 3.1}}}, "r²SCAN+rVV10": {"outcomes": {"50 to 650 °C": "no growth of MoSi2, with solid SiO2 favoured"}, "°C": [100, 150, 200, 250, 300, 350, 400], "Mo in a cycle": [0, 0, 0, 0, 0, 0, 0], "Si in a cycle": [0, 0, 0, 0.018, 0, 0, 0], "Mo from the precursor alone": [0, 0, 0, 0, 0, 0, "etches all within reach"], "still_changing_in_the_last_cycle": "250 °C", "at_400_°C_where_the_cycles_give_no_growth": {"left_on_each_nm2": {"O*": 15, "SiO*": 5.7, "Si*": 0.3}}}, "optB88-vdW": {"outcomes": {"50 °C": "no growth of MoSi2, with solid MoCl2 favoured", "75 to 575 °C": "no growth of MoSi2, with solid SiO2 favoured", "600 to 625 °C": "self-limited growth, with solid SiO2 favoured", "650 °C": "etching; a dose converts or removes nearly all of the main solid within reach, so the amounts may depend on that assumed depth"}, "°C": [100, 150, 200, 250, 300, 350, 400], "Mo in a cycle": [0, 0, 0, 0, 0, 0, 0], "Si in a cycle": [0, 0, 0, 0, 0, 0, 0], "Mo from the precursor alone": [0, 0, 0, 0, "etches all within reach", "etches all within reach", "etches all within reach"], "where_the_film_loses_almost_only_Si,_which_can't_last": "50 °C", "where_the_layer_swings_from_cycle_to_cycle_so_that_the_last_ones'_mean_is_given": "600 °C", "at_400_°C_where_the_cycles_give_no_growth": {"left_on_each_nm2": {"O*": 15, "Si*": 6.4, "SiO*": 3.6}}}, "RPBE": {"outcomes": {"50 to 150 °C": "no growth of MoSi2, with solid SiO2 favoured", "175 to 250 °C": "etching, with solid SiO2 favoured", "275 °C": "etching, with solid SiO2 favoured; a dose converts or removes nearly all of the main solid within reach, so the amounts may depend on that assumed depth", "300 to 650 °C": "etching; a dose converts or removes nearly all of the main solid within reach, so the amounts may depend on that assumed depth"}, "°C": [100, 150, 200, 250, 300, 350, 400], "Mo in a cycle": [-0.0096, -0.066, -0.6, -1.4, -5.0, -5.0, -5.0], "Si in a cycle": [-0.019, -0.13, -1.2, -2.9, -10, -10, -10], "Mo from the precursor alone": [0, "etches all within reach", "etches all within reach", "etches all within reach", "etches all within reach", "etches all within reach", "etches all within reach"], "still_changing_in_the_last_cycle": "150 °C", "at_150_°C_where_the_cycles_give_no_growth": {"left_on_each_nm2": {"O*": 13, "SiCl3*": 3.2, "H*": 0.39}}}, "rev-vdW-DF2, if every adsorbate crowds every other": {"50 to 550 °C": "no growth of MoSi2, with solid SiO2 favoured", "575 to 650 °C": "etching; a dose converts or removes nearly all of the main solid within reach, so the amounts may depend on that assumed depth"}, "rev-vdW-DF2, if a metal atom can join or leave the film with one halogen, as at a kink": {"50 to 550 °C": "no growth of MoSi2, with solid SiO2 favoured", "575 to 600 °C": "self-limited growth, with solid SiO2 favoured", "625 °C": "self-limited growth, with solid SiO2 favoured; a dose converts or removes nearly all of the main solid within reach, so the amounts may depend on that assumed depth", "650 °C": "etching; a dose converts or removes nearly all of the main solid within reach, so the amounts may depend on that assumed depth"}}, "one_simulated_cycle": {"about": "The mean of the last 32 of the 100 cycles, which swing, of rev-vdW-DF2's simulation at 575 °C, on each nm². Only the largest amounts are given.", "doses": [{"dose": "MoOCl4", "gases_given_off_less_taken_up": {"MoOCl4(g)": -2.5, "MoOCl3(g)": 2.0, "SiCl2(g)": 1.6, "MoCl4(g)": 0.17, "SiO(g)": 0.15}, "left_after_its_purge": {"O*": 15, "Si*": 12, "SiO*": 1.5}, "change_in_solids": {"Mo5Si3(s)": 0.075, "MoSi2(s)": -0.07}}, {"dose": "SiH3Cl", "gases_given_off_less_taken_up": {"H2(g)": 6.7, "SiH3Cl(g)": -4.7, "SiCl2(g)": 2.0, "HCl(g)": 0.69, "SiO(g)": 0.32}, "left_after_its_purge": {"O*": 15, "Si*": 14, "SiO*": 1.1}, "change_in_solids": {"MoSi2(s)": 0.38, "Mo5Si3(s)": -0.075}}]}, "simulated_window_up_to_400_°C": {"rev-vdW-DF2": "none", "r²SCAN+rVV10": "none", "optB88-vdW": "none", "RPBE": "none", "agreement": "No functional has one.", "rev-vdW-DF2, if every adsorbate crowds every other": "none", "rev-vdW-DF2, if a metal atom can join or leave the film with one halogen, as at a kink": "none"}}